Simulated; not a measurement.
{"formula": "Ba2SrGaO", "space_group": "P4/mmm", "property": "plasma frequency and Fermi velocity", "method": {"name": "r²SCAN+rVV10", "program": "The DFT code and BoltzTraP2 26.3.1", "known_error": "In our tests on 28 metals, its plasma frequencies missed the measured ones by 13% in the median and were mostly too high, most of all in the magnets Fe and FeSn, at 1.7 and 2.6 times the measured."}, "notes": ["BoltzTraP2 interpolated the bands from 84 irreducible k-points. The sums over the Fermi surface are at 300 K, without spin–orbit coupling. The plasma frequency is Drude's, unscreened. All electrons are taken to have one mean free path λ, which isn't calculated. Correlations that make electrons heavier are left out.", "These are the figures of the magnetic order that is given, and can change much with that order.", "The remaining notes are on the crystal's structure and ground state.", "r²SCAN+rVV10 can give a metal moments that are too large, or that the real one lacks, and can choose the wrong order."], "values": {"plasma_frequency_eV": 1.91, "rms_fermi_velocity_1e5_m_per_s": 3.56, "resistivity_times_mean_free_path_1e-16_ohm_m2": 49.7, "lowest_plasma_frequency_eV": 1.8, "highest_plasma_frequency_eV": 2.12, "resistivity_times_mean_free_path_along_best_axis_1e-16_ohm_m2": 40.3, "resistivity_times_mean_free_path_along_worst_axis_1e-16_ohm_m2": 56.3}, "structure": {"cell": {"a": 5.475, "c": 4.986}, "sites": [["Ba", "2e", 0, 0.5, 0.5], ["Sr", "1a", 0, 0, 0], ["Ga", "1c", 0.5, 0.5, 0], ["O", "1b", 0, 0, 0.5]], "relaxed_in": "r²SCAN+rVV10", "starting_structure": "a calculated one from the Alexandria database"}, "ground_state": {"method": "r²SCAN+rVV10", "program": "dft", "energy_above_hull_meV_per_atom": 70, "magnetic_order": "antiferromagnetic"}, "notes_on_the_results": {"notes": ["The plasma frequency is 1.80 eV in the ab plane and 2.12 along c, with a root mean square of 1.91. On their own k-mesh, these sums have 0.33 states per eV and atom at the Fermi level.", "The resistivity times λ is 56.3 × 10⁻¹⁶ Ω m² in the ab plane and 40.3 along c, with a harmonic mean of 49.7."]}, "run_times": {"this_property": ["r²SCAN+rVV10 single point with band energies, 3 runs (10 atoms, 294 k-points, spin-polarised): from 11 s (bands at 84 k-points) to 26 s (bands at 320 k-points) on 16 vCPUs (AMD EPYC), summing to 57 s.", "BoltzTraP2, band interpolation and Boltzmann transport, 2 runs (10 atoms): 3 s (12 bands, 40 irreducible k-points) and 3 s (14 bands, 84 irreducible k-points) on 4 vCPUs (AMD EPYC).", "Together these used 16 vCPU-minutes."]}}